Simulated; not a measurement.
{"conductor": "CoSi2 (fluorite)", "space_group": "Fm-3m (225)", "shape": "a free-standing (111) film with both faces ending in Si that, as cut, lies 1.53 Å above the next layer, of Si", "atoms_in_the_bare_cut's_repeat": "CoSi4", "nominal_thickness_nm_at_r²SCAN's_lattice": 0.51, "series": ["The (111) films of CoSi2 (fluorite) with both faces ending in Si that, as cut, lies 1.53 Å above the next layer, of Si"], "about": "The ballistic conductance counts the channels that are open along the current, with the atoms at rest. It's the most that this perfect periodic structure could pass, with ideal contacts, and isn't a resistivity: a real line conducts far less once it's longer than a mean free path, and roughness can scatter its surface's states most.", "method": "Plane-wave PAW DFT in VASP, in r²SCAN, PBEsol and RPBE, at 450 eV, with the datasets Si and Co, about 15 Å of vacuum and no dipole correction. The structure is r²SCAN's, and in PBEsol and RPBE it's scaled evenly to that method's own bulk volume, without being relaxed again. The self-consistent run, which gives the work function, has a Gaussian smearing of 0.06 eV, and k-points that span 60 Å or more. In its fixed potential we took the bands and their slopes at 745 k-points in r²SCAN, on a mesh that is 4 times as fine near the Fermi level. Our own script then continued each level linearly across its cell of that mesh, found the chemical potential at 300 K, and averaged the number of open channels over the electrons' energies. The bulk's values are calculated likewise, along the same direction. The nominal thickness is that of a layer that holds the conductor's atoms at the bulk's mean volume for an atom. The excess energy is at 0 K, over as much of the bulk crystal as its atoms make, with the rest as diamond Si. That is a lower bound, as the conductor may form a richer compound before it can stand beside that element. 1 fΩ m² is 10⁻¹⁵ Ω m², and one quantum is 77.5 µS.", "structure_found_by": "It's a flat cut through the crystal. It keeps r²SCAN's bulk lattice along its plane, in the shortest repeat. PBEsol relaxed all its atoms, both as cut and from a shaken start with no symmetry. The shaken one ended no lower, to within 4 meV, so r²SCAN then relaxed the other. Longer repeats and other packings weren't searched, so it needn't be the lowest form, and a real film might reconstruct or break up. r²SCAN's relaxation has 0.1 eV of smearing, and k-points that span 40 Å or more. With those it also tried a start with parallel moments. No moment of 0.1 μB stayed that lowers the cell by 3 meV, so the final runs start with no spin.", "tests": "Our sums gave free electrons' exact conductance within 1% in one, two and three dimensions, but they can miscount at a node or a small gap, usually upwards, unless the mesh there is very fine. Several metals' bulk conductances are within about 1% of those that a second code, our DFT code, gave by another method, and CoSi's and CuAl2's within 3%. A finer mesh moved most tested bulks' by at most about 1%. In seven films, of Cu, Ru, Mo, NiAl, MoP, CoSi and NbAs, a cutoff of 600 eV, 5 Å more vacuum, denser k-points or a finer mesh for the bands moved r²SCAN's conductance by at most 1.1%, its excess energy by 0.4% and its work function by 0.03 eV (0.7%). ", "lab_check": "The conductance hasn't been checked against measurements. The work functions missed our check, on 24 clean faces of ten elements, in films of 1.5 nm or more, against Derry, Kern and Worth's recommended values (as arXiv:1902.07811 quotes them). On average r²SCAN's were 0.28 eV (5.9%) off, PBEsol's 0.20 eV (4.2%) and RPBE's 0.41 eV (8.7%), mostly too low, where our mark was 5%. Their changes between faces were 38 to 43% off, against a mark of 35%, though about 89% had the right sign.", "results": {"r²SCAN": {"ballistic_conductance_along": {"[10-1]": {"in_quanta_of_2e2_over_h_per_nm_of_width": 5.68, "per_area_of_the_cross_section_per_fOhm_m2": 0.861, "the_bulk's_per_fOhm_m2": 0.799, "over_the_bulk's": 1.08, "quanta_with_the_chemical_potential_shifted_by_eV": {"-0.2": 6.15, "-0.1": 5.99, "+0.1": 5.35, "+0.2": 5.54}, "conductivity_over_the_bulk's_if_all_states_had_one_lifetime": 0.901}, "[1-21]": {"in_quanta_of_2e2_over_h_per_nm_of_width": 5.72, "per_area_of_the_cross_section_per_fOhm_m2": 0.867, "the_bulk's_per_fOhm_m2": 0.812, "over_the_bulk's": 1.07, "quanta_with_the_chemical_potential_shifted_by_eV": {"-0.2": 6.21, "-0.1": 6.03, "+0.1": 5.38, "+0.2": 5.53}, "conductivity_over_the_bulk's_if_all_states_had_one_lifetime": 0.901}}, "density_of_states_at_the_chemical_potential_per_eV_and_atom_of_the_conductor": 0.522, "the_bulk's_density_of_states": 0.32, "work_function_eV": 5.71, "excess_energy_eV_per_atom": 0.608, "excess_energy_per_nominal_surface_J_m2": 1.99}, "PBEsol": {"lengths_scaled_by": 0.9999, "ballistic_conductance_along": {"[10-1]": {"in_quanta_of_2e2_over_h_per_nm_of_width": 6.55, "per_area_of_the_cross_section_per_fOhm_m2": 0.993, "the_bulk's_per_fOhm_m2": 0.804, "over_the_bulk's": 1.24, "quanta_with_the_chemical_potential_shifted_by_eV": {"-0.2": 7.3, "-0.1": 6.22, "+0.1": 5.98, "+0.2": 5.79}, "conductivity_over_the_bulk's_if_all_states_had_one_lifetime": 0.988}, "[1-21]": {"in_quanta_of_2e2_over_h_per_nm_of_width": 6.56, "per_area_of_the_cross_section_per_fOhm_m2": 0.994, "the_bulk's_per_fOhm_m2": 0.819, "over_the_bulk's": 1.21, "quanta_with_the_chemical_potential_shifted_by_eV": {"-0.2": 7.29, "-0.1": 6.23, "+0.1": 5.98, "+0.2": 5.77}, "conductivity_over_the_bulk's_if_all_states_had_one_lifetime": 0.988}}, "density_of_states_at_the_chemical_potential_per_eV_and_atom_of_the_conductor": 0.623, "the_bulk's_density_of_states": 0.337, "work_function_eV": 5.53, "excess_energy_eV_per_atom": 0.567, "excess_energy_per_nominal_surface_J_m2": 1.86}, "RPBE": {"lengths_scaled_by": 1.0134, "ballistic_conductance_along": {"[10-1]": {"in_quanta_of_2e2_over_h_per_nm_of_width": 5.71, "per_area_of_the_cross_section_per_fOhm_m2": 0.853, "the_bulk's_per_fOhm_m2": 0.783, "over_the_bulk's": 1.09, "quanta_with_the_chemical_potential_shifted_by_eV": {"-0.2": 6.22, "-0.1": 5.77, "+0.1": 5.53, "+0.2": 5.49}, "conductivity_over_the_bulk's_if_all_states_had_one_lifetime": 0.914}, "[1-21]": {"in_quanta_of_2e2_over_h_per_nm_of_width": 5.73, "per_area_of_the_cross_section_per_fOhm_m2": 0.856, "the_bulk's_per_fOhm_m2": 0.798, "over_the_bulk's": 1.07, "quanta_with_the_chemical_potential_shifted_by_eV": {"-0.2": 6.25, "-0.1": 5.79, "+0.1": 5.54, "+0.2": 5.48}, "conductivity_over_the_bulk's_if_all_states_had_one_lifetime": 0.914}}, "density_of_states_at_the_chemical_potential_per_eV_and_atom_of_the_conductor": 0.549, "the_bulk's_density_of_states": 0.354, "work_function_eV": 5.43, "excess_energy_eV_per_atom": 0.503, "excess_energy_per_nominal_surface_J_m2": 1.6}}, "agreement_on_the_conductance_per_area": {"[10-1]": {"range_across_methods_as_percent_of_their_mean": 15, "it_is": "above the bulk's in every method"}, "[1-21]": {"range_across_methods_as_percent_of_their_mean": 15, "it_is": "above the bulk's in every method"}}, "inside_the_film": {"about": "In r²SCAN. The shares of the conductance along [10-1] weigh each state by its projections on the atoms' spheres, which favour d orbitals.", "layers": 5, "spacings_of_the_top_layers_in_the_bulk_and_here_A": [[1.534, 1.359], [0.767, 0.922], [0.767, 0.922]], "percent_of_the_conductance_by_layer_from_the_top": [["Si", 12.7], ["Si", 8.3], ["Co", 58.0], ["Si", 8.3], ["Si", 12.7]]}, "structure_in_r²SCAN": {"repeat_A": [[3.757, 0.0, 0.0], [1.8785, 3.2536, 0.0]], "currents'_directions": {"[10-1]": [1.0, 0.0, 0.0], "[1-21]": [0.0, -1.0, 0.0]}, "atoms_A": [["Si", 0.0, 0.0, 7.519], ["Si", 1.878, 1.085, 8.878], ["Co", 0.0, 0.0, 9.8], ["Si", 3.757, 2.169, 10.722], ["Si", 0.0, 0.0, 12.081]]}, "run_times": ["r²SCAN relaxation of a bulk crystal, in VASP, 4 runs (2 to 3 atoms): 14 to 49 s each on 16 vCPUs (AMD EPYC, Intel Xeon).", "r²SCAN bands of a bulk crystal, in VASP (3 atoms): 301 s on 32 vCPUs (AMD EPYC).", "PBEsol relaxation of a bulk crystal, in VASP, 4 runs (2 to 3 atoms): 5 to 26 s each on 16 vCPUs (AMD EPYC, Intel Xeon).", "PBEsol bands of a bulk crystal, in VASP (3 atoms): 138 s on 32 vCPUs (AMD EPYC).", "RPBE relaxation of a bulk crystal, in VASP, 4 runs (2 to 3 atoms): 9 to 20 s each on 16 vCPUs (AMD EPYC, Intel Xeon).", "RPBE bands of a bulk crystal, in VASP (3 atoms): 169 s on 32 vCPUs (AMD EPYC).", "PBEsol relaxation of a film, in VASP, 2 runs (5 atoms): 34 to 114 s each on 16 vCPUs (Intel Xeon).", "r²SCAN relaxation of a film, in VASP (5 atoms): 187 s on 16 vCPUs (AMD EPYC).", "r²SCAN single point of a film, in VASP (5 atoms): 140 s on 16 vCPUs (AMD EPYC).", "r²SCAN bands of a film, in VASP (5 atoms): 854 s on 16 vCPUs (AMD EPYC).", "r²SCAN single point of a bulk crystal, in VASP, 2 runs (2 to 3 atoms): 27 to 129 s each on 16 vCPUs (AMD EPYC).", "PBEsol bands of a film, in VASP (5 atoms): 226 s on 16 vCPUs (AMD EPYC).", "PBEsol single point of a bulk crystal, in VASP, 2 runs (2 to 3 atoms): 9 to 29 s each on 16 vCPUs (AMD EPYC, Intel Xeon).", "RPBE bands of a film, in VASP (5 atoms): 436 s on 16 vCPUs (AMD EPYC).", "RPBE single point of a bulk crystal, in VASP, 2 runs (2 to 3 atoms): 9 to 45 s each on 16 vCPUs (AMD EPYC)."]}